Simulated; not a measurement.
{"formula": "NaAl11O17", "space_group": "R3m", "property": "Bader charges", "method": {"name": "r²SCAN, with Bader's analysis of the density", "program": "our DFT code", "known_error": "In our tests on over 100 crystals, our DFT code's and VASP's mean charges of an element differed by 0.01 e in the median, and by about 0.3 e at most, in perchlorates, where our DFT code's match a calculation with all the electrons."}, "notes": ["A Bader charge is not an oxidation state: in a salt it's usually smaller, and in an alloy it also counts how the atoms share the space.", "Our own script averages the atoms' charges, and gives any maximum of the density on a bond between two like atoms of a non-metal or metalloid to those atoms.", "The remaining notes are on the crystal's structure and ground state.", "The gap in r²SCAN is typically 20 to 30% too narrow, by our tests."], "structure": {"cell": {"a": 5.597, "c": 33.875}, "sites": [["Na", "3a", 0, 0, -0.0001], ["Al", "3a", 0, 0, 0.1754], ["Al", "3a", 0, 0, 0.2746], ["Al", "3a", 0, 0, 0.3743], ["Al", "3a", 0, 0, 0.475], ["Al", "3a", 0, 0, 0.8249], ["Al", "9b", 0.1653, 0.8347, 0.5627], ["Al", "9b", 0.1672, 0.8328, 0.754], ["O", "3a", 0, 0, 0.1215], ["O", "3a", 0, 0, 0.3246], ["O", "3a", 0, 0, 0.528], ["O", "3a", 0, 0, 0.7306], ["O", "3a", 0, 0, 0.9203], ["O", "9b", 0.156, 0.844, 0.8579], ["O", "9b", 0.1629, 0.8371, 0.0607], ["O", "9b", 0.1677, 0.8323, 0.2541], ["O", "9b", 0.1761, 0.8239, 0.458]], "relaxed_in": "r²SCAN", "starting_structure": "a calculated one from the Materials Project"}, "values": {"mean_charges_e": {"Na": 0.92, "Al": 2.58, "O": -1.72}, "mean_basin_volumes_Å3": {"Na": 11.0, "Al": 3.3, "O": 14.6}}, "ground_state": {"method": "r²SCAN", "program": "our DFT code", "energy_above_hull_meV_per_atom": 17, "magnetic_order": "none"}, "notes_on_the_results": {"notes": ["The basins leave out 3% of the cell, where the density is under 0.001 electrons per bohr³."]}, "run_times": {"this_property": ["Our DFT code, r²SCAN single point with Bader charges (29 atoms, 196 k-points): 17 s on 16 vCPUs (Intel Xeon)."]}}